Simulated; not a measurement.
{"formula": "YAl2", "space_group": "Fd-3m", "property": "the elastic constants, and the bulk, shear and Young's moduli", "method": {"name": "small strains, starting from the crystal as relaxed in r²SCAN+rVV10", "program": "our DFT code", "run_in": "r²SCAN+rVV10", "as_run": ["Our DFT code strained the relaxed crystal, in r²SCAN+rVV10."], "in_general": "The cell is strained slightly along each independent direction, its atoms are relaxed, and the elastic constants are read from the stresses, in the ground state's own method and magnetic order. The moduli are Hill's means for a dense polycrystal at 0 K. They say how a perfect crystal gives at first, and nothing of when it yields or breaks. Our DFT code, VASP or ABINIT gives the forces and stresses, and our own scripts fit the constants to them. Outside our DFT code they also relax the atoms, and they correct VASP's stress for its cutoff."}, "notes": ["Our DFT code strained the relaxed crystal, in r²SCAN+rVV10."], "values": {"bulk_modulus_in_GPa": 87, "shear_modulus_in_GPa": 70, "Young's_modulus_in_GPa": 165}, "structure": {"origin_choice": 2, "cell": {"a": 7.839}, "sites": [["Y", "8a", 0.125, 0.125, 0.125], ["Al", "16d", 0.5, 0.5, 0.5]], "relaxed_in": "r²SCAN+rVV10", "starting_structure": "a calculated one from the Materials Project"}, "notes_on_the_results": {"notes": ["Elastic constants in GPa (atoms relaxed under strains of about 2%): C₁₁ = 192, C₁₂ = 34.0, C₄₄ = 64.1.", "A polycrystal, by Hill's mean: bulk modulus 86.8 GPa, shear modulus 69.7 GPa, Young's modulus 165 GPa, Poisson's ratio 0.18."]}, "run_times": {"this_calculation": ["Our DFT code, r²SCAN+rVV10 relaxation in a fixed cell for the elastic constants, 2 runs (6 atoms, 12×12×12 k-mesh, 3 steps): 40 to 47 s each on 16 vCPUs (Intel Xeon)."]}}